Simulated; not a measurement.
{"formula": "V3Se4S2", "space_group": "P-6m2", "property": "magnetocrystalline anisotropy and orbital moments", "method": {"name": "r²SCAN with spin–orbit coupling, in the projected form, by second variation, summed by tetrahedra", "program": "dft", "known_error": "On 20 ferromagnetic metals in our tests, given their measured structures and orders, it had the measured easy direction for 16 and the anisotropy constant within a factor of two for 10, but another order can reverse its sign. r²SCAN has no unique form for spins that can tilt. On 60 random magnets with small cells, in the DFT code but with smearing, older PAW data and coarser k-meshes, the spin–orbit part in its multicollinear form, which we trust less, differed from the projected form's by a median of 21%, and had the other sign for 6. In the projected form, second variation came within 10% of self-consistent runs for 56 of the 58 of those that had both."}, "notes": ["The anisotropy is for 0 K, and includes the dipolar energy. We haven't tested the orbital moments against measurements.", "The remaining notes are on the crystal's structure and ground state.", "r²SCAN+rVV10 can give a metal moments that are too large, or that the real one lacks, and can choose the wrong order."], "caution": "The crystal's structure or ground state is in some doubt; see the notes after the results.", "structure": {"cell": {"a": 3.28, "c": 19.421}, "sites": [["V", "1a", 0, 0, 0], ["V", "2h", "1/3", "2/3", 0.3202], ["Se", "2g", 0, 0, 0.2381], ["Se", "2g", 0, 0, 0.4024], ["S", "2h", "1/3", "2/3", 0.075]], "relaxed_in": "r²SCAN+rVV10", "starting_structure": "a calculated one from the Alexandria database"}, "values": {"anisotropy_constant_MJ_per_m3": -0.88, "anisotropy_energy_meV_per_magnetic_atom": -0.33, "easy_plane_at_right_angles_to": "c", "direction_is_clear_of_the_k_point_error": true, "orbital_moments_μB": {"spins along c": {"V1": -0.011, "V2": -0.01, "Se1": 0.003, "Se2": 0.003}, "spins along a": {"V1": -0.006, "V2": 0.008, "Se1": 0.004, "Se2": 0.004}}}, "ground_state": {"method": "r²SCAN+rVV10", "program": "dft", "energy_above_hull_meV_per_atom": 47, "magnetic_order": "antiferromagnetic", "kind_of_order_is_decided_in_this_method": false}, "notes_on_the_results": {"notes": ["In the calculated order, spins are parallel out to 5.68 Å, and opposed in all of the V1–V2 pairs at 6.50 Å and in none of the V1–V1 pairs at 6.56 Å. An element's sites are numbered as they come in the structure. The real crystal's pattern can be another.", "Spin–orbit coupling is added to the collinear state by second variation. In r²SCAN the spin moments within atomic spheres are V1 ±1.00, V2 ±1.01, Se1 ±0.09, Se2 ±0.09, S ±0.08 μB.", "The spins lie in the plane at right angles to c. Along c they cost 0.330 meV per magnetic atom more, so K = −0.88 MJ/m³, to within about 0.01 from the k-points and how they are summed.", "In meV per magnetic atom, the energy along a less that along c is made of −0.302 from spin–orbit coupling in second variation with smearing, −0.011 from removing the smearing and −0.017 from the dipolar fields between the atoms (without a sample's shape). Half the change in each element's spin–orbit energy is V −0.118, Se −0.170, S −0.005. That splits what two elements cause together equally between them, and would add up to the first part if second order were exact.", "Orbital moments are means over a site's atoms, projected on orthogonalised (Löwdin) atomic orbitals, in second variation, and positive where parallel to the atom's spin.", "The dipolar part is summed over the spin density of the run without spin–orbit coupling. It leaves out each atom's field on itself, taking an atom to be all the points that lie nearest to it.", "In its projected form, r²SCAN sees the spin density only along the direction that is being tested, so a tilt of the spins away from that direction has no exchange field.", "The finest k-mesh has 968 points. The directions' energies are summed on it by tetrahedra, which have no smearing but converge more slowly with the k-mesh. The density, the spin and orbital moments and the elements' shares have a Gaussian smearing of 0.1 eV. The PAW data and the cutoff, of 495 eV, are the defaults of the DFT code.", "The remaining notes are on the crystal's structure and ground state.", "The magnetic order is undecided, since the lowest states are too close to rank with confidence.", "The V ions lie on a symmetry axis and, by a rough count from the net moment, may have their d level partly filled, and no run started from a Jahn–Teller distortion that alternates from ion to ion. So r²SCAN+rVV10 could have missed a gap that needs such a distortion, or an order of the orbitals or charges.", "The ground state's bands, in r²SCAN+rVV10, touch or overlap only slightly, and that functional can close a real gap."]}, "run_times": {"this_property": ["r²SCAN single point (18 atoms, 121 k-points, spin-polarised): 20 s on 4 vCPUs (Intel Xeon).", "NumPy and SciPy, dipolar sum over the spin density: 9 s on 4 vCPUs (Intel Xeon).", "r²SCAN single point with force-theorem magnetic anisotropy, continued from the converged state, 2 runs (18 atoms, 121 k-points, spin-polarised): 85 s and 4.7 min (968-point k-mesh for the non-self-consistent bands) on 4 vCPUs (Intel Xeon).", "Together these used 26 vCPU-minutes."]}}